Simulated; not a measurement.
{"film": "amorphous InGaZnO₄ (cooled at 270 K/ps)", "defect": "an oxygen vacancy", "method": "Plane-wave PAW DFT in VASP 6.6.1, with the potentials In_d, Ga_d_GW, Zn, O and H, at 450 eV, in a periodic amorphous cell of about 72 metal atoms, made self-consistent at the one k-point (¼, ¼, ¼). Each run begins with a rough one in PBEsol, which in a charged cell gives a BRMIX warning, as it starts from neutral atoms. Every run is a single point at a structure that r²SCAN relaxed in our DFT code, in a cell that a learned potential had quenched. A defect's structure is a minimum from a search about one site. It needn't be the lowest there, nor its charge the stable one. The cell has one defect for about 100 O, and a uniform background cancels any charge. Its O are matched to the perfect film's by the least movement, which also names any vacant site, and a distance from the defect is from the nearest of that site and its H. r²SCAN and LAK are meta-GGAs, and HSE06 is a screened hybrid. A shift is a core electron's binding energy, as XPS sees it, less its element's mean in the perfect cell. An initial-state shift has no hole, and is that of the depth of r²SCAN's 1s level, for the metals too. A shift with the hole comes from the cost in total energy of taking an electron from one atom's O 1s, In 3d, Ga 2p or Zn 2p shell and out of the cell, while the valence electrons relax, without spin, and the atoms and the other core electrons are held. That cost less the 1s level's depth is set against its mean over eight O, or two atoms of that metal, drawn at random from the perfect cell, and the difference is added to the initial-state shift. A defect's cell is aligned with the perfect one on the levels of the half of the atoms that lie furthest from the defect. The atoms described are any hydroxyl's O, the nearest metal to any H on metal and, where electrons are trapped, the nearby metal or pair of metals whose spheres gain most s electrons in r²SCAN. Beside an H, those must also match the metals that hold the electrons in our DFT code. If that leaves no O or no metal, the most changed one is added, which is that within 4 Å whose 1s level the defect moves most, up or down. In, Ga and Zn count as bonded to O within 2.65, 2.35 and 2.5 Å, and to H within 2.45, 2.2 and 2.25, and H to O within 1.3.", "film's_making": "The film is modelled by 8 cubic, periodic and stoichiometric cells of 168 atoms, with no surface and no hydrogen of their own. A learned potential cooled each from a melt, at 270 K/ps from 1,900 to 700 K, at no pressure. r²SCAN relaxed the cells to zero pressure, though a cube keeps a shear stress of about 1 GPa, and aged them: it put a vacancy (neutral, and +2) or a proton at each O, or a hydride beside each metal atom, relaxed, undid that and relaxed again, and kept any form that was over 0.04 eV lower with no O–O or metal–metal bond. A wider search can still find lower ones. A sputtered or ALD film isn't made so, and its structure may differ.", "known_errors": "An initial-state shift can have the wrong sign beside a defect: in our first 450 or so defects, r²SCAN's hole added 0.4 to 1.0 eV at a hydroxyl, and took 0.3 to 1.0 eV from a metal with trapped electrons, 0.2 ± 0.1 from a hydride's metal and 0.1 ± 0.2 from an O beside a vacancy. Beside a charged defect that was alone, with no free carriers, the shifts would be roughly 0.2 eV higher for each positive charge and lower for each negative one, which can be 100% of them, and that isn't added. The few drawn atoms leave the zero of the shifts with a hole unsure by about 0.04 eV, or 8% of a shift of 0.5 eV. In five defects' cells, a cutoff of 600 eV or four k-points moved r²SCAN's shifts by at most 0.01 eV, or 2% of their mean size. Between gases, such shifts were within about 5% of those of PySCF with all electrons, though each metal had only two or three gases. No larger cell was tried, and no second code has repeated a film.", "lab_check": "Against hydroxyls' measured O 1s shifts in eight crystalline hydroxides and oxyhydroxides, r²SCAN's were 14% (0.16 eV) off on average, mostly too small, which passes our bar of 25%. LAK's and HSE06's were 12% off. In amorphous InGaZnO₄, ZnGa₂O₄ and ZnAl₂O₄, seven separations of O 1s from a metal's line, less the same in that metal's own oxide, were 92% (0.23 eV) off in r²SCAN, which misses that bar, though the sources themselves scatter by 0.1 to 0.3 eV. The shifts of metal–metal bonds in GaSe and InSe had the right sign and were 33% too small, but are too few for a test. No shift at a vacancy or a hydride was checked.", "series": "XPS shifts: oxygen vacancies in amorphous InGaZnO₄ (cooled at 270 K/ps)", "cell": {"name": "cell 1, site 118", "atoms_with_no_defect": "In24 Ga24 Zn24 O96", "side_Å": 13.06, "film's_density_g/cm³": 5.75}, "charge": "0", "metals_about_the_vacant_site_in_the_perfect_film": "In2GaZn", "atoms_within_4_Å_of_the_defect_or_described_below,_by_their_numbers_in_this_cell,_xyz_in_Å": "the vacant site: 0.00 0.00 0.00; Ga 39: -0.89 0.42 -1.26; In 17: -0.54 0.95 1.56; Zn 55: 2.00 0.05 0.00; In 9: -0.26 -2.18 0.55; O 109: 1.79 0.16 -1.91; O 129: -1.30 -1.05 2.04; O 83: 1.89 -1.67 0.90; O 131: -2.69 0.61 -0.78; O 121: -0.91 2.74 0.37; O 85: -0.99 -0.88 -2.65; O 144: 0.65 -2.68 -1.36; O 110: 1.26 1.04 2.61; O 159: -0.85 1.69 -2.68; O 125: -2.12 -2.70 -0.39; O 134: 3.02 1.65 0.45; In 10: 1.09 -1.50 -3.10; Ga 37: 2.16 1.87 -2.51; Zn 71: 2.49 -2.85 -0.67; In 13: -3.02 2.44 0.21", "atoms": [{"line": "O 1s of atom 83", "is": "the most changed O within 4 Å", "neighbours_(and_how_many_O_each_metal_has)": "Zn at 1.91 Å (4 O), Zn at 1.95 Å (3 O), Zn at 2.05 Å (4 O), In at 2.23 Å (5 O)", "from_the_defect_Å": 2.68, "in_the_perfect_film": "Zn at 1.89 Å (4 O), Zn at 2.00 Å (4 O), Zn at 2.02 Å (4 O), In at 2.23 Å (6 O)", "moved_from_there_Å": 0.1, "initial-state_shift_in_r²SCAN_eV": 0.6, "of_which_the_change_from_the_perfect_film_eV": 0.34, "shift_with_the_hole_eV": {"r²SCAN": 0.37, "LAK": 0.32, "HSE06": 0.33}}, {"line": "Ga 2p of atom 39", "is": "a metal with a share of the trapped electrons", "neighbours": "O at 1.87, 1.91 and 1.91 Å; nearest metal In at 2.88 Å", "from_the_defect_Å": 1.59, "in_the_perfect_film": "O at 1.83, 1.83, 1.86 and 1.86 Å; nearest metal Zn at 2.89 Å", "moved_from_there_Å": 0.24, "s_electrons_gained_in_r²SCAN": 0.07, "initial-state_shift_in_r²SCAN_eV": 0.13, "of_which_the_change_from_the_perfect_film_eV": 0.28, "shift_with_the_hole_eV": {"r²SCAN": -0.58, "LAK": -0.56, "HSE06": -0.63}}, {"line": "In 3d of atom 17", "is": "a metal with a share of the trapped electrons", "neighbours": "O at 2.09, 2.16, 2.18 and 2.19 Å; nearest metal Ga at 2.88 Å", "from_the_defect_Å": 1.9, "in_the_perfect_film": "O at 2.10, 2.13, 2.14, 2.15 and 2.17 Å; nearest metal In at 3.19 Å", "moved_from_there_Å": 0.27, "s_electrons_gained_in_r²SCAN": 0.07, "initial-state_shift_in_r²SCAN_eV": 0.32, "of_which_the_change_from_the_perfect_film_eV": 0.36, "shift_with_the_hole_eV": {"r²SCAN": -0.18, "LAK": -0.18, "HSE06": -0.21}}], "other_atoms_within_4_Å": {"columns": "the atom (and its neighbours), its distance from the defect in Å, its initial-state shift in r²SCAN, and the change in that from the perfect film, in eV", "rows": ["Zn 55 (3 O, was 4 O) 2.00 0.82 0.77", "In 9 (5 O, was 6 O) 2.26 0.40 0.31", "O 109 (InGaZn) 2.62 0.23 0.32", "O 129 (In2Ga) 2.64 0.22 0.18", "O 131 (InGaZn) 2.86 -0.41 -0.13", "O 121 (In3) 2.91 -0.34 0.06", "O 85 (In3Ga) 2.97 -0.06 -0.02", "O 144 (In3Zn) 3.07 -0.22 0.16", "O 110 (In2Ga) 3.08 -0.14 0.13", "O 159 (InGa2) 3.28 -0.08 -0.17", "O 125 (In2GaZn) 3.45 0.00 0.08", "O 134 (Ga2Zn) 3.47 0.37 0.09", "In 10 (6 O) 3.61 -0.10 0.08", "Ga 37 (4 O) 3.80 -0.01 0.07", "Zn 71 (4 O) 3.84 -0.06 0.17", "In 13 (5 O) 3.89 -0.13 -0.07"]}, "initial-state_shifts_in_r²SCAN_of_the_cell's_95_O": {"mean_change_from_the_perfect_film_of_the_11_within_4_Å_eV": 0.09, "greatest_eV": {"here": 0.79, "at_the_same_sites_in_the_perfect_film": 0.83}, "number_over_+0.8_eV": {"here": 0, "at_the_same_sites_in_the_perfect_film": 1}}, "mean_seconds_for_one_hole_on_16_vCPUs,_with_the_last_two_starting_from_r²SCAN's_orbitals": {"the start in PBEsol": 254, "r²SCAN": 424, "LAK": 509, "HSE06": 2724}, "run_times": ["r²SCAN ground state, with core levels and field gradients, in VASP, 2 runs (167 to 168 atoms): 543 to 793 s each on 16 vCPUs (AMD EPYC, Intel Xeon).", "single points with a core hole in r²SCAN, then LAK, then HSE06, in VASP, 3 runs (167 atoms): 3,347 to 4,351 s each on 16 vCPUs (AMD EPYC, Intel Xeon).", "LAK ground state, with core levels and field gradients, in VASP (167 atoms): 821 s on 16 vCPUs (AMD EPYC).", "HSE06 ground state, with core levels and field gradients, in VASP (167 atoms): 2,692 s on 16 vCPUs (Intel Xeon)."]}